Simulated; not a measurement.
{"formula": "SnS", "space_group": "Pnma", "property": "Bader charges", "method": {"name": "r²SCAN+rVV10, with Bader's analysis of the density", "program": "our DFT code", "known_error": "In our tests on over 100 crystals, our DFT code's and VASP's mean charges of an element differed by 0.01 e in the median, and by about 0.3 e at most, in perchlorates, where our DFT code's match a calculation with all the electrons."}, "notes": ["A Bader charge is not an oxidation state: in a salt it's usually smaller, and in an alloy it also counts how the atoms share the space.", "Our own script averages the atoms' charges, and gives any maximum of the density on a bond between two like atoms of a non-metal or metalloid to those atoms.", "The values leave out spin–orbit coupling.", "The remaining notes are on the crystal's structure and ground state.", "A crystal with this formula and space group has been made, but this one began from another, predicted structure, and needn't have the same arrangement of atoms."], "caution": "The crystal's structure or ground state is in some doubt; see the notes after the results.", "values": {"mean_charges_e": {"Sn": 1.02, "S": -1.02}, "mean_basin_volumes_Å3": {"Sn": 22.5, "S": 26.4}}, "structure": {"cell": {"a": 8.415, "b": 3.935, "c": 5.91}, "sites": [["Sn", "4c", 0.119, 0.25, 0.1781], ["S", "4c", 0.1735, 0.25, 0.618]], "relaxed_in": "r²SCAN+rVV10", "starting_structure": "a calculated one from the Alexandria database"}, "ground_state": {"method": "r²SCAN+rVV10", "program": "our DFT code", "energy_above_hull_meV_per_atom": 11, "magnetic_order": "none"}, "notes_on_the_results": {"notes": ["The remaining notes are on the crystal's structure and ground state.", "The crystal lies 11 meV per atom above another structure of this formula, a measured one (COD 8104281) in space group Pnma too but with its atoms arranged differently.", "In r²SCAN+rVV10, a gap as narrow as this crystal's is often half the real one, or less."]}, "run_times": {"this_property": ["Our DFT code, r²SCAN+rVV10 single point with Bader charges (8 atoms, 210 k-points): 16 s on 4 vCPUs (AMD EPYC)."]}}